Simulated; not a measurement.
{"formula": "Nd2NiGa12", "space_group": "P4/nbm", "property": "orbital make-up of the electronic states", "method": {"name": "r²SCAN, with Löwdin's projections of the states", "program": "our DFT code", "known_error": "In our tests on 61 crystals, our DFT code and VASP agreed within 0.05 eV on a centre and 1 point on a share nine times in ten, but another choice of orbitals often changes a share by 10 to 60% of itself, and typically moves a centre by 0.1 eV, or by 0.3 for an early metal's d and 0.7 for a metal's p."}, "notes": ["Our DFT code projects the states on free atoms' orbitals, made orthogonal by Löwdin's method, and our own script averages over energy, so counts and shares are approximate.", "A shell's centre is the mean energy of the middle 80% of its filled states, over all its element's atoms, and its marks are the means around their 10% and 90% points. Its count includes its share of the bonds, so a formally empty shell has one too.", "Energies are from the Fermi level, and states are counted down to −12 eV, or −17 for Nd 5d, Ga 4s and Ga 4p. A shell may have gaps between its marks, so its centre is a mean and needn't be a level. Weight in a distant band can pull a mark far out, and the centre too.", "Densities of states are of both spins, and are converged to about 5%, except beside narrow peaks and in dips. Those at the Fermi level are averaged over about 0.1 eV, so beside a steep edge they take in its tail.", "The rest of the states lies in shells that aren't named, such as most elements' outer s, or in no orbital, as between the atoms. Most metals' empty p shells aren't projected on, so their neighbours' counts and shares take in part of that weight.", "The d shell of Nd is wide enough to take in part of the neighbours' states, so its weight in the filled states and at the Fermi level can be too high.", "The remaining notes are on the crystal's structure and ground state.", "Nd is calculated as trivalent, with its 4f electrons held in the core, so their moment and levels are left out. Its PAW file is pslibrary's, regenerated with an added f projector that was set by agreement with VASP."], "structure": {"origin_choice": 2, "cell": {"a": 6.014, "c": 15.299}, "sites": [["Nd", "4h", 0.75, 0.25, 0.243], ["Ni", "2c", 0.75, 0.25, 0], ["Ga", "4g", 0.25, 0.25, 0.1824], ["Ga", "4g", 0.25, 0.25, 0.3421], ["Ga", "8m", 0.0003, 0.9997, 0.0834], ["Ga", "8m", 0.0769, 0.9231, 0.5705]], "relaxed_in": "r²SCAN", "starting_structure": "a calculated one from the Materials Project"}, "values": {"filled_shells": {"Nd 5d": {"electrons_per_atom": 2.2, "centre_eV": -2.75, "lower_mark_eV": -7.4, "upper_mark_eV": -0.7}, "Ni 3d": {"electrons_per_atom": 8.9, "centre_eV": -2.38, "lower_mark_eV": -3.6, "upper_mark_eV": -1.4}, "Ga 4s": {"electrons_per_atom": 1.0, "centre_eV": -6.74, "lower_mark_eV": -10.3, "upper_mark_eV": -2.4}, "Ga 4p": {"electrons_per_atom": 2.1, "centre_eV": -3.83, "lower_mark_eV": -8.8, "upper_mark_eV": -1.0}}, "states_at_the_fermi_level_per_eV_per_atom": 0.23, "mean_states_per_eV_per_atom_in_ranges_from_the_fermi_level": {"−1.5 to 0 eV": 0.34, "−0.3 to 0 eV": 0.2, "0 to 0.3 eV": 0.22, "0 to 1.5 eV": 0.33}, "shares_at_the_fermi_level_percent": {"Ga 4p": 51, "Nd 5d": 19, "Ga 4s": 17, "Ni 3d": 9, "the rest": 4}, "states_at_the_fermi_level_per_eV_per_atom_of_its_element": {"Nd 5d": 0.33, "Ni 3d": 0.31, "Ga 4s": 0.05, "Ga 4p": 0.15}}, "ground_state": {"method": "r²SCAN", "program": "our DFT code", "energy_above_hull_meV_per_atom": 0, "magnetic_order_without_4f_moments": "none"}, "notes_on_the_results": {"notes": ["Within 1.5 eV of the Fermi level the density of states, per eV and atom and averaged over about 0.1 eV, is highest (0.57) at +1.30 eV. Within 1.5 eV of the Fermi level it is lowest (0.17) at −0.25 eV."]}, "run_times": {"this_property": ["Our DFT code, r²SCAN single point with density of states (30 atoms, 108 k-points, 605-point k-mesh for the density of states): 1.7 min on 16 vCPUs (Intel Xeon)."]}}